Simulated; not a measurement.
{"formula": "PbZrO3", "space_group": "Pbam", "property": "surface energy and band edges", "of": {"face": "(0 0 1)", "terminations": ["Pb2O2, with 2 O at 1.81 Å beneath it as cut", "2 O, with 2 Zr at 0.25 Å beneath it as cut"]}, "method": {"name": "r²SCAN on a slab, with HSE06 for the band edges that are marked so", "program": "dft", "known_error": "In our tests on ten faces, ionisation energies were on average 0.4 eV off in HSE06 and 0.8 in r²SCAN, and up to 1.1 and 1.7 too low (MgO), and seven faces' affinities 0.3 and 0.4 eV off on average, and up to 0.9 and 1.2; the surface energy is untested."}, "notes": ["The band edges are the crystal's own, and leave out the face's states in the gap, which either side may hold.", "The cut breaks 5.7 Pb–O (2.44 Å) and 5.7 Zr–O (2.12 Å) bonds per nm², for the two new faces together.", "The slab's two sides differ, so its energy and stress are their means, and any pair of numbers is in the order of the terminations.", "The slab is bare and stoichiometric. A learned potential (PET-OMat) chose its cut and starting positions, from which r²SCAN relaxed it, with its middle held. A reconstruction may have been missed.", "The remaining notes are on the crystal's structure and ground state.", "The gap in r²SCAN is typically 20 to 30% too narrow, by our tests.", "With spin–orbit coupling a gap in r²SCAN is usually too narrow, so it needn't be nearer the real one than the gap without."], "caution": "The crystal's structure or ground state is in some doubt; see the notes after the results.", "values": {"mean_surface_energy_J_per_m2": 0.83, "ionisation_energy_eV": [4.81, 5.28], "electron_affinity_eV": [1.55, 2.02], "ionisation_energy_hse06_eV": [5.16, 5.68], "electron_affinity_hse06_eV": [1.31, 1.83], "empty_surface_states_below_conduction_bottom_eV": 0.2, "mean_tensile_surface_stress_averaged_over_directions_N_per_m": 1.8, "outer_atoms_move_out_from_slab_middle_A": [{"Pb": 0.02, "O": -0.08}, {"O": -0.02}]}, "structure": {"cell": {"a": 5.915, "b": 11.827, "c": 8.219}, "sites": [["Pb", "4g", 0.2032, 0.1298, 0], ["Pb", "4h", 0.1942, 0.1237, 0.5], ["Zr", "8i", 0.2398, 0.376, 0.2504], ["O", "4e", 0, 0, 0.2966], ["O", "4f", 0, 0.5, 0.2691], ["O", "4g", 0.1987, 0.9036, 0], ["O", "4h", 0.2235, 0.8446, 0.5], ["O", "8i", 0.0326, 0.2383, 0.2201]], "relaxed_in": "r²SCAN", "starting_structure": "a measured one from the Crystallography Open Database", "slab": {"atoms": 120, "thickness_A": 24.7, "surface_cell": {"a": 5.92, "b": 11.83, "gamma": 90.0}}}, "ground_state": {"method": "r²SCAN", "program": "dft", "energy_above_hull_meV_per_atom": 34, "magnetic_order": "none"}, "notes_on_the_results": {"notes": ["The values leave out spin–orbit coupling, which takes the crystal's gap from 3.26 to 2.96 eV, and can move both band edges.", "Another cut of this face gives 0.84 J/m², as the mean of its two sides.", "The remaining notes are on the crystal's structure and ground state.", "The ground state's band edges weren't searched for again with spin–orbit coupling, so its gap with that may be too wide."]}, "run_times": {"this_property": ["The learned potential PET-OMat, first guess at the structure, which DFT may not use (40 atoms): 10 s on 4 vCPUs (AMD EPYC).", "The learned potential PET-OMat, screening and relaxations of candidate slabs, 4 runs: from 2.4 min (at most 128 atoms, 1 face) to 8.7 min (at most 128 atoms, 12 faces) on 16 vCPUs (AMD EPYC), summing to 19 min.", "r²SCAN single point, 16 runs: from 10 s (40 atoms, 6 k-points, cell with vacuum) to 4.3 min (120 atoms, 8 k-points, cell with vacuum) on 16 vCPUs, summing to 24 min.", "r²SCAN single point, 4 runs (40 atoms): from 25 s (24 k-points) to 73 s (12 k-points, cell with vacuum) on 4 vCPUs (AMD EPYC), summing to 3.0 min.", "r²SCAN relaxation in a fixed cell, 10 runs (6 k-points, cell with vacuum): from 69 s (40 atoms, 6 steps) to 14 min (120 atoms, 11 steps) on 16 vCPUs, summing to 77 min.", "r²SCAN single point with band energies, 5 runs (cell with vacuum): from 3.4 min (80 atoms, 12 k-points, bands at 29 k-points) to 16 min (120 atoms, 8 k-points, bands at 18 k-points) on 16 vCPUs, summing to 43 min.", "r²SCAN single point with band energies (40 atoms, 18 k-points, bands at 1 k-point): 32 s on 4 vCPUs (AMD EPYC).", "HSE06 single point with band energies (40 atoms, 18 k-points, bands at 1 k-point): 3.2 min on 32 vCPUs (AMD EPYC).", "HSE06 single point, 4 runs (6 k-points, cell with vacuum): from 7.8 min (40 atoms) to 3.3 h (80 atoms) on 16 vCPUs, summing to 6.4 h.", "HSE06 single point (80 atoms, 3 k-points, cell with vacuum): 14 min on 32 vCPUs (AMD EPYC).", "Together these used 156 vCPU-hours.", "These runs were for 5 cuts of its faces together."]}}